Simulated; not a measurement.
{"formula": "BaSrMg", "space_group": "Pnma", "property": "plasma frequency and Fermi velocity", "method": {"name": "r²SCAN", "program": "The DFT code and BoltzTraP2 26.3.1", "known_error": "In our tests on 28 metals, its plasma frequencies missed the measured ones by 13% in the median and were mostly too high, most of all in the magnets Fe and FeSn, at 1.7 and 2.6 times the measured."}, "notes": ["BoltzTraP2 interpolated the bands from 1235 irreducible k-points. The sums over the Fermi surface are at 300 K, without spin–orbit coupling. The plasma frequency is Drude's, unscreened. All electrons are taken to have one mean free path λ, which isn't calculated. Correlations that make electrons heavier are left out.", "These are the figures of the magnetic order that is given, and can change much with that order."], "caution": "The crystal's structure or ground state is in some doubt; see the notes after the results.", "values": {"plasma_frequency_eV": 2.51, "rms_fermi_velocity_1e5_m_per_s": 3.66, "resistivity_times_mean_free_path_1e-16_ohm_m2": 30.6, "lowest_plasma_frequency_eV": 2.0, "highest_plasma_frequency_eV": 2.77, "resistivity_times_mean_free_path_along_best_axis_1e-16_ohm_m2": 26.1, "resistivity_times_mean_free_path_along_worst_axis_1e-16_ohm_m2": 44.6}, "structure": {"cell": {"a": 8.661, "b": 4.266, "c": 15.188}, "sites": [["Ba", "4c", 0.1287, 0.25, 0.1068], ["Sr", "4c", 0.1191, 0.25, 0.3854], ["Mg", "4c", 0.1271, 0.25, 0.7541]], "relaxed_in": "r²SCAN", "starting_structure": "a calculated one from the Alexandria database"}, "ground_state": {"method": "r²SCAN", "program": "dft", "energy_above_hull_meV_per_atom": 33, "magnetic_order": "ferromagnetic", "kind_of_order_is_decided_in_this_method": false}, "notes_on_the_results": {"notes": ["The plasma frequency is 2.77 eV along b, 2.70 along a and 2.00 along c, with a root mean square of 2.51.", "The resistivity times λ is 26.1 × 10⁻¹⁶ Ω m² along b, 26.8 along a and 44.6 along c, with a harmonic mean of 30.6.", "The mean plasma frequency is 1.74 eV for the majority spin and 1.81 eV for the minority spin, which add in squares. In these sums the two spins have 0.36 and 0.49 states per eV and atom, with root-mean-square velocities of 3.91 and 3.47 × 10⁵ m/s. With one relaxation time, the current's spin polarisation is 4%, in favour of the minority spin.", "The remaining notes are on the crystal's structure and ground state.", "The magnetic order is undecided, since a rougher run with opposed spins, which are slight within the atomic spheres, ended near or below parallel spins and wasn't followed up. DFT often gives a metal weak moments that the real one lacks, so this one's may not be real."]}, "run_times": {"this_property": ["r²SCAN single point with band energies, 10 runs (12 atoms, 180 k-points, spin-polarised): from 47 s (bands at 84 k-points) to 2.9 min (bands at 195 k-points) on 16 vCPUs, summing to 15 min.", "BoltzTraP2, band interpolation and Boltzmann transport, 5 runs (12 atoms): from 3 s (18 bands, 38 irreducible k-points) to 13 s (21 bands, 1,235 irreducible k-points) on 4 vCPUs (AMD EPYC), summing to 29 s.", "Together these used 4.1 vCPU-hours."]}}